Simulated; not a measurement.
{"formula": "V6C3N", "space_group": "R3", "property": "plasma frequency and Fermi velocity", "method": {"name": "r²SCAN", "program": "The DFT code and BoltzTraP2 26.3.1", "known_error": "In our tests on 28 metals, its plasma frequencies missed the measured ones by 13% in the median and were mostly too high, most of all in the magnets Fe and FeSn, at 1.7 and 2.6 times the measured."}, "notes": ["BoltzTraP2 interpolated the bands from 371 irreducible k-points. The sums over the Fermi surface are at 300 K, without spin–orbit coupling. The plasma frequency is Drude's, unscreened. All electrons are taken to have one mean free path λ, which isn't calculated. Correlations that make electrons heavier are left out."], "values": {"plasma_frequency_eV": 3.2, "rms_fermi_velocity_1e5_m_per_s": 2.31, "resistivity_times_mean_free_path_1e-16_ohm_m2": 12.0, "lowest_plasma_frequency_eV": 2.74, "highest_plasma_frequency_eV": 3.97, "resistivity_times_mean_free_path_along_best_axis_1e-16_ohm_m2": 8.32, "resistivity_times_mean_free_path_along_worst_axis_1e-16_ohm_m2": 15.4}, "structure": {"cell": {"a": 5.024, "c": 13.797}, "sites": [["V", "9b", 0.0013, 0.6814, 0], ["V", "9b", 0.0044, 0.3246, 0.4999], ["C", "3a", 0, 0, 0.0945], ["C", "3a", 0, 0, 0.4068], ["C", "3a", 0, 0, 0.5928], ["N", "3a", 0, 0, 0.9066]], "relaxed_in": "r²SCAN", "starting_structure": "a calculated one from the Alexandria database"}, "ground_state": {"method": "r²SCAN", "program": "dft", "energy_above_hull_meV_per_atom": 62, "magnetic_order": "none"}, "notes_on_the_results": {"notes": ["The plasma frequency is 2.74 eV in the ab plane and 3.97 along c, with a root mean square of 3.20. On their own k-mesh, these sums have 0.74 states per eV and atom at the Fermi level.", "The resistivity times λ is 15.4 × 10⁻¹⁶ Ω m² in the ab plane and 8.32 along c, with a harmonic mean of 12.0."]}, "run_times": {"this_property": ["r²SCAN single point with band energies, 3 runs (10 atoms, 448 k-points): from 8 s (bands at 125 k-points) to 16 s (bands at 320 k-points) on 16 vCPUs (AMD EPYC), summing to 37 s.", "BoltzTraP2, band interpolation and Boltzmann transport, 2 runs (10 atoms): 7 s (6 bands, 125 irreducible k-points) and 8 s (7 bands, 371 irreducible k-points) on 4 vCPUs (Intel Xeon).", "Together these used 11 vCPU-minutes."]}}